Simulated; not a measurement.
{"formula": "La3Ni8Sn", "space_group": "R3m", "property": "relaxed structure and formation energy", "method": {"name": "r²SCAN", "program": "dft", "known_error": "On magnetic metals in our tests, it missed measured formation enthalpies by 0.08 eV per atom and volumes by 2% on average. Its competing phases and elements may have used any of our builds. Put on one zero, their energies agreed within 0.13 meV per atom in nine of ten, but about one magnetic run in fifty ended in another state."}, "notes": ["A learned potential took the relaxation's first steps, and DFT finished it. No distortion of lower symmetry was looked for, except any that an order of spins or orbitals brings, so the crystal may be unstable against one.", "The values with spin–orbit coupling rest on a further run, with no atom moved and the spins started along c. All the others leave it out.", "The hull is built from a list of measured and predicted phases of these elements, in the same method. Most of those were relaxed by a learned potential and then loosely by DFT, which in a few left the potential's cell as it was.", "In our tests the cohesive energies of 22 transition metals missed by 0.4 eV per atom on average, and a compound carries its elements' errors in proportion.", "The states at the Fermi level are averaged over about 0.1 eV.", "A label such as La1 counts that element's sites, in the structure's order.", "The formation energy is relative to double hcp La, ferromagnetic fcc Ni and grey Sn.", "Our list of phases has no other structure of this formula, so none was compared.", "r²SCAN puts grey tin, the reference for Sn, about 0.1 eV per atom too far below white tin, the metal (against the real difference in Mehl et al., arXiv:2010.07168). So a metal's formation energy can be about 0.1 eV too high for each Sn atom, as our fit to measured intermetallics also finds, with a wide scatter. That changes its energy above the hull only where elemental Sn is a competing phase."], "caution": "Some of these results are doubtful; see the notes after them.", "structure": {"cell": {"a": 5.106, "c": 25.087}, "sites": [["La", "3a", 0, 0, 0], ["La", "3a", 0, 0, 0.126], ["La", "3a", 0, 0, 0.5053], ["Ni", "3a", 0, 0, 0.3125], ["Ni", "3a", 0, 0, 0.8132], ["Ni", "9b", 0.1666, 0.8334, 0.8991], ["Ni", "9b", 0.1685, 0.8315, 0.3947], ["Sn", "3a", 0, 0, 0.6289]], "relaxed_in": "r²SCAN", "before_relaxation": {"source": "a calculated one from the Alexandria database", "space_group": "R3m", "cell": {"a": 5.153, "c": 25.272}, "sites": [["La", "3a", 0, 0, 0], ["La", "3a", 0, 0, 0.1267], ["La", "3a", 0, 0, 0.5069], ["Ni", "3a", 0, 0, 0.3135], ["Ni", "3a", 0, 0, 0.8141], ["Ni", "9b", 0.1668, 0.8332, 0.8993], ["Ni", "9b", 0.1677, 0.8323, 0.396], ["Sn", "3a", 0, 0, 0.6309]]}}, "values": {"formation_energy_eV_per_atom": -0.247, "energy_above_hull_meV_per_atom": 125, "cohesive_energy_eV_per_atom": 4.6, "band_gap_eV": 0.0, "states_at_fermi_level_per_eV_per_atom": 0.71, "unenhanced_sommerfeld_coefficient_mJ_per_K2_per_mol_of_atoms": 1.68, "density_g_per_cm3": 8.84, "volume_Å3_per_atom": 15.73, "magnetic_order": "ferromagnetic", "kind_of_order_is_decided_in_this_method": false, "net_moment_μB_per_formula_unit": 0.67, "formation_energy_with_spin_orbit_eV_per_atom": -0.248, "band_gap_with_spin_orbit_eV": 0.0, "states_at_fermi_level_with_spin_orbit_per_eV_per_atom": 0.72, "dimensions_of_bonding": 3, "is_polar": true, "nearest_neighbours_Å": {"Ni–Ni": 2.49, "Ni–Sn": 2.88, "La–Ni": 2.93}, "neighbours": {"La1": "12 Ni (3 at 2.93, 6 at 2.98 and 3 at 2.99 Å), 3 Sn at 3.10 Å and 1 La at 3.16 Å", "La2": "12 Ni (3 at 2.99, 6 at 3.02 and 3 at 3.05 Å) and 4 La (1 at 3.16 and 3 at 3.17 Å)", "La3": "12 Ni (6 at 2.97, 3 at 3.02 and 3 at 3.15 Å), 1 Sn at 3.10 Å and 3 La at 3.17 Å", "Ni1": "6 Ni (3 at 2.49 and 3 at 2.54 Å), 3 Sn at 2.98 Å and 3 La at 2.99 Å [icosahedron]", "Ni2": "6 Ni (3 at 2.59 and 3 at 2.61 Å) and 6 La (3 at 2.99 and 3 at 3.02 Å) [icosahedron]", "Ni3": "6 Ni (1 at 2.49, 4 at 2.55 and 1 at 2.61 Å), 4 La (1 at 2.93, 2 at 2.97 and 1 at 3.05 Å) and 2 Sn at 3.00 Å [icosahedron]", "Ni4": "6 Ni at 2.53 to 2.59 Å, 1 Sn at 2.88 Å and 5 La (2 at 2.98, 2 at 3.02 and 1 at 3.15 Å) [icosahedron]", "Sn": "12 Ni (3 at 2.88, 3 at 2.98 and 6 at 3.00 Å) and 4 La at 3.10 Å"}, "lowest_mixture_of_other_formulas": [{"formula": "LaNi5", "space_group": "P6/mmm", "share_of_atoms": 0.694, "formation_energy_eV_per_atom": -0.235, "structure_is_from": "the Materials Project"}, {"formula": "La4Sn3", "space_group": "I-43d", "share_of_atoms": 0.194, "formation_energy_eV_per_atom": -0.931, "structure_is_by_analogy": true}, {"formula": "La5Ni19", "space_group": "R-3m", "share_of_atoms": 0.111, "formation_energy_eV_per_atom": -0.252, "structure_is_by_analogy": true}], "energy_above_that_mixture_meV_per_atom": 125}, "notes_on_the_results": {"notes": ["The magnetic order is undecided, since the lowest states are too close to rank with confidence. DFT often gives a metal weak moments that the real one lacks, so this one's may not be real."]}, "run_times": {"relaxation_and_ground_state": ["The learned potential PET-OMat, first guess at the structure, which DFT may not use (12 atoms): 9 s on 4 vCPUs (AMD EPYC).", "r²SCAN single point, 4 runs (12 atoms): from 19 s (196 k-points, light settings) to 54 s (256 k-points, spin-polarised, light settings) on 4 vCPUs (Intel Xeon), summing to 2.4 min.", "r²SCAN single point, 8 runs (spin-polarised): from 15 s (12 atoms, 512 k-points) to 2.9 min (24 atoms, 128 k-points, light settings) on 16 vCPUs, summing to 8.9 min.", "r²SCAN relaxation (12 atoms, 242 k-points, spin-polarised, 5 steps): 48 s on 16 vCPUs (Intel Xeon).", "r²SCAN single point with band energies (12 atoms, 512 k-points, bands at 150 k-points, spin-polarised): 76 s on 16 vCPUs (Intel Xeon).", "r²SCAN single point with density of states (12 atoms, 108 k-points, 864-point k-mesh for the density of states, spin-polarised): 25 s on 16 vCPUs (Intel Xeon).", "r²SCAN+SOC single point with density of states (12 atoms, 108 k-points, 864-point k-mesh for the density of states): 2.1 min on 16 vCPUs (Intel Xeon).", "Together these used 3.8 vCPU-hours."]}}